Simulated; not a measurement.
{"material": "amorphous SiO₂/largely crystalline HfO₂ with an oxide layer of 75% Y and 25% Nb", "family": "dipole layers between amorphous silica and largely crystalline hafnia", "design": {"dopant": "Nb", "codopant": "Y", "share": 75}, "added_cations_1e14_per_cm2": {"Nb": 1.81, "Y": 5.44}, "method": "Learned potentials made this structure. NEP89 quenched the two films, and PET-MAD relaxed them, and then, with every mass set to 25 u, melted the middle of the stack at 5000 K, held it at 3200 K for 4.5 ps, cooled it to 1400 K in 9 ps and then to 100 K, and relaxed it. r²SCAN at 500 eV (PAW, Γ point, dipole correction) then relaxed it for up to 12 steps, towards 0.12 eV/Å. Atoms tagged 0 stayed where the potentials put them, and those tagged 2 moved as one body. The undoped stacks' and crystalline oxides' values were calculated beforehand in the DFT code, with the same PAW files. A threshold shift is the vacuum step of a blank, which is the same stack with a layer of HfO₂, less this stack's.", "check_against_measurements": "This method missed its check: for six elements, differences between mean shifts were 0.32 V off, where 0.25 was allowed and predicting no change gives 0.44. That supports a large change's direction, and not its size. The other quantities are unchecked. No measured shift was compared for Nb. Measured with Y alone, in other stacks: −0.14 V for 0.1 nm of its oxide, and −0.22 V for 0.7 nm (Zheng et al., IEEE Transactions on Electron Devices, 2022).", "limits": "There is no silicon channel, gate metal or fixed charge, and the layer was put at the interface by hand. The potentials have no explicit long-range electrostatics. PET-MAD's energies favour large dipoles more than r²SCAN's do, so it probably exaggerates differences between layers. The slab's free faces can set its gap. The melt's height is fixed by an assumed volume for each oxide, which the added thickness mostly repeats.", "note": "This is one small glass. Its step scatters from glass to glass by 0.6 to 1.2 V, depending on the layer, so only the mean of many is a prediction. A state's shares are as the DFT code divides it among the atoms, and another division would give other shares.", "zero_of_the_shifts": "The blank only adds HfO₂ to HfO₂, which should shift nothing, yet its vacuum step lies 0.26 ± 0.05 V from that of the stack with no layer, for an unknown cause. So the zero of these shifts is unsure by about that much, and those from the blank were mostly more negative than the measured ones.", "threshold_shift_of_all_cells_V": {"mean": -0.374, "standard_error": 0.071, "cells": 128, "mean_from_the_stack_with_no_layer": -0.109}, "r2SCAN": {"vacuum_step_hafnia_less_silica_eV": -0.89, "slab_gap_eV": 4.184, "highest_filled_state_shares": {"O": 0.95, "Si": 0.0, "Hf": 0.02, "Y": 0.02, "Nb": 0.0}, "lowest_empty_state_shares": {"O": 0.49, "Si": 0.05, "Hf": 0.06, "Y": 0.29, "Nb": 0.12}, "threshold_shift_V": -0.75, "largest_force_left_eV_per_angstrom": 0.115, "dopants": {"Nb": {"effective_coordination_number": 3.86, "oxygen_bond_angstrom": 1.847, "share_of_its_oxygens_on_Si": 0.12, "share_of_its_oxygens_on_Hf": 0.5}, "Y": {"effective_coordination_number": 5.1, "oxygen_bond_angstrom": 2.247, "share_of_its_oxygens_on_Si": 0.42, "share_of_its_oxygens_on_Hf": 0.5}}, "Si_O_Si_bridges": 42, "oxygens_on_one_Si": 12, "O_O_bonds": 0}, "HSE06_on_that_structure": {"vacuum_step_hafnia_less_silica_eV": -0.989, "slab_gap_eV": 5.263}, "structure_from_the_learned_potentials": {"cell_angstrom": [10.5, 10.5, 29.0], "elements": "O O Si O Si O Si O O O O Si O Si O O Si O O O O O O Si O O O O Si O O O Si Si Si O O Si O O Si O Si O O Si Si O O Si O Si Si O Si Si O O O O O O O O O O O Si O O Si Si O O Hf Hf O O O Hf Hf O O O O Hf Hf O Hf O Hf Hf O O O O O O O Hf Hf O O O O O O O O O Hf Hf O O O Hf Hf O O Hf O Hf O O O O Hf O Hf Hf O Hf Hf O O O O O Hf O Hf O O O O O Y O O O O O Nb O Nb O Y Y O Y Y Y O O O O", "tags": "0000110011101101010100000011000010000101101100111010111101000110010010101112212211121221222121112122111121111221121212222122211122211222121212211111111111111111111111", "positions_angstrom": [[2.664, 7.051, 7.374], [5.564, 3.476, 7.845], [6.219, 0.589, 6.875], [2.446, 10.055, 8.785], [5.788, 3.566, 11.145], [6.258, 10.088, 10.066], [6.163, 3.412, 6.345], [1.375, 8.033, 5.341], [7.289, 7.408, 10.193], [5.352, 7.916, 11.671], [9.798, 7.911, 11.793], [8.824, 4.387, 7.163], [6.711, 2.447, 10.358], [10.41, 2.162, 13.827], [7.292, 1.156, 7.987], [1.013, 5.874, 11.209], [5.41, 6.345, 5.851], [4.046, 6.954, 9.771], [6.736, 7.254, 5.542], [0.546, 0.101, 10.269], [0.376, 8.959, 7.592], [8.032, 5.595, 7.843], [9.531, 3.603, 8.403], [0.558, 3.048, 8.425], [3.46, 4.846, 8.424], [6.916, 9.828, 6.141], [5.882, 3.217, 12.757], [8.55, 0.609, 10.386], [0.179, 8.973, 5.994], [4.008, 6.889, 5.157], [3.392, 2.081, 8.445], [5.607, 4.732, 5.527], [1.914, 5.849, 12.568], [7.649, 8.38, 6.333], [3.836, 6.4, 8.301], [9.908, 4.815, 6.022], [5.872, 1.86, 5.878], [1.126, 1.548, 10.963], [5.21, 6.528, 7.45], [1.131, 8.138, 9.932], [6.291, 4.106, 14.179], [7.77, 8.082, 7.943], [4.686, 6.514, 11.196], [9.619, 6.573, 9.504], [9.162, 8.438, 5.695], [3.307, 0.58, 7.823], [8.151, 6.859, 8.896], [2.543, 1.443, 11.647], [6.737, 3.315, 15.543], [0.934, 4.253, 5.917], [5.776, 5.256, 11.115], [4.21, 3.451, 8.709], [7.192, 0.977, 9.676], [10.012, 3.684, 14.284], [1.002, 9.477, 9.061], [6.577, 8.73, 10.94], [0.987, 2.714, 5.295], [4.386, 3.367, 10.347], [1.383, 4.032, 7.446], [1.86, 5.415, 5.283], [4.829, 0.07, 7.571], [1.049, 2.801, 9.923], [10.465, 1.827, 12.131], [2.594, 0.757, 6.368], [7.766, 3.491, 6.363], [4.678, 4.46, 14.543], [0.278, 0.039, 5.488], [2.464, 6.873, 5.754], [3.456, 6.234, 12.216], [0.528, 1.597, 7.677], [0.119, 7.116, 10.655], [1.073, 1.298, 6.147], [10.029, 8.644, 18.228], [7.573, 6.837, 19.87], [8.492, 4.983, 19.682], [2.442, 8.593, 23.422], [0.972, 8.596, 22.029], [4.822, 8.825, 18.2], [8.942, 8.604, 21.821], [2.444, 1.591, 23.421], [8.689, 8.59, 19.72], [10.192, 10.298, 20.143], [7.664, 10.418, 19.912], [1.296, 10.344, 23.843], [7.653, 3.077, 19.524], [2.443, 5.089, 23.419], [10.36, 3.342, 22.306], [5.48, 6.866, 16.017], [7.697, 5.095, 23.406], [3.741, 6.842, 23.792], [5.106, 6.844, 22.316], [3.753, 1.55, 19.613], [3.74, 10.342, 23.797], [10.091, 3.369, 20.202], [2.941, 0.648, 17.687], [4.145, 1.555, 15.029], [8.943, 1.594, 21.824], [7.938, 1.278, 17.656], [0.975, 5.092, 22.023], [5.104, 10.343, 22.319], [3.641, 4.899, 19.717], [10.106, 6.887, 20.155], [4.969, 10.375, 20.152], [9.862, 5.02, 18.223], [3.689, 8.597, 21.836], [5.925, 10.335, 16.326], [2.03, 8.271, 18.482], [4.828, 3.342, 20.238], [5.293, 1.76, 18.181], [6.218, 8.595, 22.023], [5.107, 3.343, 22.316], [0.826, 3.564, 18.441], [2.466, 3.083, 19.46], [6.22, 1.592, 22.029], [1.849, 5.471, 19.025], [10.362, 6.844, 22.305], [3.564, 8.756, 19.719], [8.993, 6.847, 23.774], [6.55, 10.342, 23.841], [7.695, 8.595, 23.408], [8.946, 5.096, 21.821], [6.772, 3.001, 17.572], [1.296, 3.344, 23.843], [8.992, 10.346, 23.784], [3.692, 1.59, 21.835], [3.144, 9.316, 15.306], [0.995, 10.224, 18.409], [2.404, 10.447, 19.97], [7.698, 1.592, 23.412], [10.358, 10.346, 22.309], [3.74, 3.339, 23.792], [6.284, 10.321, 18.389], [8.975, 1.531, 19.663], [6.22, 5.095, 22.022], [6.551, 3.347, 23.837], [1.299, 6.841, 23.837], [4.525, 6.801, 20.044], [8.991, 3.345, 23.777], [0.513, 6.822, 18.319], [3.692, 5.09, 21.836], [0.808, 4.995, 15.132], [0.974, 1.595, 22.027], [6.552, 6.846, 23.836], [0.464, 10.074, 16.412], [9.291, 8.678, 14.52], [9.275, 1.021, 14.171], [9.345, 10.25, 12.123], [4.413, 5.042, 17.794], [1.381, 1.827, 14.332], [1.49, 3.914, 16.582], [7.469, 9.093, 12.252], [2.611, 6.378, 15.649], [4.216, 5.621, 15.988], [7.123, 4.949, 18.049], [4.055, 0.146, 16.156], [7.189, 5.38, 13.796], [8.872, 10.266, 15.977], [8.263, 7.264, 13.312], [1.039, 6.712, 13.641], [1.156, 8.33, 15.226], [6.118, 6.94, 18.216], [3.154, 2.521, 13.42], [0.172, 6.597, 16.271], [2.007, 4.452, 13.395], [0.093, 1.639, 18.323], [7.481, 8.726, 17.971]]}, "structure_after_r2SCAN": {"cell_angstrom": [10.5, 10.5, 29.0], "elements": "O O Si O Si O Si O O O O Si O Si O O Si O O O O O O Si O O O O Si O O O Si Si Si O O Si O O Si O Si O O Si Si O O Si O Si Si O Si Si O O O O O O O O O O O Si O O Si Si O O Hf Hf O O O Hf Hf O O O O Hf Hf O Hf O Hf Hf O O O O O O O Hf Hf O O O O O O O O O Hf Hf O O O Hf Hf O O Hf O Hf O O O O Hf O Hf Hf O Hf Hf O O O O O Hf O Hf O O O O O Y O O O O O Nb O Nb O Y Y O Y Y Y O O O O", "tags": "0000110011101101010100000011000010000101101100111010111101000110010010101112212211121221222121112122111121111221121212222122211122211222121212211111111111111111111111", "positions_angstrom": [[2.664, 7.051, 7.374], [5.564, 3.476, 7.845], [6.219, 0.589, 6.875], [2.446, 10.055, 8.785], [5.9, 3.521, 11.002], [6.31, 10.017, 10.052], [6.163, 3.412, 6.345], [1.375, 8.033, 5.341], [7.417, 7.356, 10.199], [5.451, 7.82, 11.651], [9.917, 7.755, 11.628], [8.824, 4.387, 7.163], [6.766, 2.419, 10.182], [10.589, 1.949, 13.769], [7.292, 1.156, 7.987], [1.157, 5.714, 10.911], [5.41, 6.345, 5.851], [4.111, 6.98, 9.743], [6.736, 7.254, 5.542], [0.515, -0.001, 10.21], [0.376, 8.959, 7.592], [8.032, 5.595, 7.843], [9.531, 3.603, 8.403], [0.558, 3.048, 8.425], [3.46, 4.846, 8.424], [6.916, 9.828, 6.141], [6.104, 3.07, 12.552], [8.579, 0.551, 10.404], [0.179, 8.973, 5.994], [4.008, 6.889, 5.157], [3.392, 2.081, 8.445], [5.607, 4.732, 5.527], [2.027, 5.607, 12.286], [7.649, 8.38, 6.333], [3.836, 6.4, 8.301], [9.908, 4.815, 6.022], [5.872, 1.86, 5.878], [1.148, 1.43, 10.873], [5.21, 6.528, 7.45], [1.289, 8.065, 9.856], [6.507, 3.914, 13.952], [7.77, 8.082, 7.943], [4.798, 6.443, 11.111], [9.743, 6.581, 9.3], [9.162, 8.438, 5.695], [3.307, 0.58, 7.823], [8.219, 6.857, 8.859], [2.599, 1.239, 11.453], [6.981, 3.082, 15.258], [0.934, 4.253, 5.917], [5.9, 5.201, 10.954], [4.21, 3.451, 8.709], [7.246, 0.914, 9.655], [10.164, 3.453, 14.246], [1.036, 9.417, 9.038], [6.655, 8.671, 10.929], [0.987, 2.714, 5.295], [4.42, 3.332, 10.344], [1.383, 4.032, 7.446], [1.86, 5.415, 5.283], [4.829, 0.07, 7.571], [1.046, 2.746, 9.911], [10.554, 1.694, 12.082], [2.594, 0.757, 6.368], [7.766, 3.491, 6.363], [4.88, 4.234, 14.294], [0.278, 0.039, 5.488], [2.464, 6.873, 5.754], [3.572, 6.053, 12.084], [0.528, 1.597, 7.677], [0.258, 7.008, 10.483], [1.073, 1.298, 6.147], [10.375, 8.41, 17.83], [7.943, 6.584, 19.454], [8.877, 4.725, 19.282], [2.817, 8.309, 23.016], [1.346, 8.312, 21.623], [5.186, 8.548, 17.805], [9.317, 8.32, 21.416], [2.819, 1.307, 23.016], [9.05, 8.324, 19.331], [10.567, 10.035, 19.747], [8.029, 10.135, 19.529], [1.671, 10.06, 23.437], [8.032, 2.821, 19.174], [2.818, 4.805, 23.014], [10.734, 3.058, 21.9], [5.745, 6.648, 15.629], [8.071, 4.81, 23.0], [4.116, 6.558, 23.386], [5.481, 6.559, 21.91], [4.109, 1.269, 19.223], [4.114, 10.058, 23.391], [10.479, 3.093, 19.795], [3.309, 0.36, 17.292], [4.489, 1.263, 14.61], [9.318, 1.309, 21.418], [8.276, 1.019, 17.325], [1.349, 4.808, 21.617], [5.478, 10.059, 21.913], [3.995, 4.623, 19.337], [10.461, 6.607, 19.746], [5.337, 10.092, 19.755], [10.235, 4.734, 17.806], [4.063, 8.313, 21.43], [6.281, 10.07, 15.947], [2.395, 7.99, 18.105], [5.202, 3.066, 19.821], [5.64, 1.468, 17.798], [6.593, 8.31, 21.617], [5.482, 3.058, 21.91], [1.202, 3.294, 18.042], [2.842, 2.806, 19.043], [6.595, 1.307, 21.624], [2.197, 5.204, 18.678], [10.736, 6.559, 21.899], [3.939, 8.465, 19.325], [9.368, 6.562, 23.368], [6.925, 10.057, 23.435], [8.07, 8.31, 23.002], [9.321, 4.811, 21.415], [7.112, 2.737, 17.251], [1.671, 3.059, 23.437], [9.366, 10.062, 23.379], [4.067, 1.306, 21.43], [3.505, 9.06, 14.868], [1.389, 9.961, 18.027], [2.782, 10.16, 19.586], [8.072, 1.308, 23.006], [10.733, 10.062, 21.903], [4.115, 3.055, 23.386], [6.629, 10.054, 18.019], [9.346, 1.263, 19.271], [6.595, 4.81, 21.616], [6.926, 3.063, 23.431], [1.673, 6.556, 23.432], [4.907, 6.53, 19.654], [9.366, 3.061, 23.371], [0.885, 6.566, 17.94], [4.067, 4.805, 21.43], [1.024, 4.801, 14.87], [1.349, 1.31, 21.621], [6.927, 6.561, 23.43], [0.875, 9.792, 16.047], [9.563, 8.491, 14.22], [9.496, 0.788, 14.13], [9.435, 10.105, 12.117], [4.771, 4.84, 17.441], [1.597, 1.646, 14.182], [1.949, 3.769, 16.23], [7.565, 8.992, 12.229], [2.844, 6.246, 15.293], [4.432, 5.452, 15.67], [7.499, 4.687, 17.681], [4.418, -0.134, 15.746], [7.396, 5.192, 13.578], [9.207, 9.86, 15.854], [8.4, 7.09, 13.128], [1.132, 6.439, 13.354], [1.499, 8.12, 14.829], [6.484, 6.657, 17.807], [3.332, 2.299, 13.168], [0.424, 6.424, 15.941], [2.107, 4.192, 13.067], [0.456, 1.368, 17.909], [7.856, 8.484, 17.542]]}, "run_times": ["melt and quench of 2 cells with the learned potential PET-MAD, 64 runs (166 atoms): 2,129 to 5,341 s each on 4 vCPUs (AMD EPYC, Intel Xeon).", "r²SCAN relaxation, 128 runs (166 atoms): 112 to 781 s each on 16 vCPUs (AMD EPYC, Intel Xeon).", "HSE06 single point, 4 runs (166 atoms): 390 to 720 s each on 16 vCPUs (AMD EPYC, Intel Xeon)."]}